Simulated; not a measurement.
{"formula": "KLi2SnF8", "space_group": "P-1", "property": "refractive index and optical absorption", "method": {"name": "r²SCAN by independent particles, moved to HSE06's gap, without excitons, local fields, phonons or spin–orbit coupling", "program": "dft", "known_error": "We have no test on magnets, and in our tests on 54 other crystals with direct gaps over 1.2 eV, it missed the refractive index measured below the gap by 3% on average."}, "notes": ["In a magnet one shift for all transitions is crude, and those within an ion's own shell, which colour many such crystals, are missing.", "The onsets share the error of HSE06's gap. We have no test on such magnets, and in our tests on 44 magnetic insulators of 3d metals HSE06 missed the measured gap by 0.7 eV on average.", "Coordinates of k are in the reciprocal axes of the conventional cell.", "The remaining notes are on the crystal's structure and ground state.", "Where the moments lie on non-metals, the gap in r²SCAN can be far narrower than a hybrid functional's.", "r²SCAN can choose the wrong magnetic order, or give one to a crystal that really has none."], "caution": "The crystal's structure or ground state is in some doubt; see the notes after the results.", "structure": {"cell": {"a": 4.688, "b": 4.688, "c": 7.558, "alpha": 92.34, "beta": 92.19, "gamma": 91.71}, "sites": [["K", "1a", 0, 0, 0], ["Li", "2i", 0.4765, 0.5065, 0.304], ["Sn", "1b", 0, 0, 0.5], ["F", "2i", 0.2169, 0.177, 0.3137], ["F", "2i", 0.2227, 0.2022, 0.6963], ["F", "2i", 0.2777, 0.6891, 0.5035], ["F", "2i", 0.33, 0.5513, 0.0625]], "relaxed_in": "r²SCAN", "starting_structure": "a calculated one from the Alexandria database"}, "values": {"refractive_index_at_long_wavelengths": 1.42, "electronic_permittivity": 2.0, "refractive_index_at_589_nm": 1.43, "refractive_index_at_589_nm_by_polarisation": {"at 25° from b": 1.37, "at 33° from c": 1.38, "at 34° from a": 1.53}, "birefringence_at_long_wavelengths": 0.131, "birefringence_at_589_nm": 0.153, "abbe_number": 42, "onset_of_direct_absorption_at_1_per_μm_eV": 4.36, "onset_above_band_gap_eV": 0.05, "onset_of_direct_absorption_at_10_per_μm_eV": 5.34, "direct_absorption_at_589_nm_per_μm": 0, "efficiency_of_an_ideal_solar_cell_0.5_μm_thick_by_direct_absorption_percent": 0.0}, "ground_state": {"method": "r²SCAN", "program": "dft", "energy_above_hull_meV_per_atom": 50, "magnetic_order": "ferromagnetic", "kind_of_order_is_decided_in_this_method": false}, "notes_on_the_results": {"notes": ["Every transition is moved up by 1.94 eV, which makes the least direct gap 4.33 eV, as in HSE06. The band gap in HSE06 is 4.30 eV, and without phonons nothing is absorbed between the two.", "The transition across r²SCAN's least direct gap, at the zone-boundary point k = (0.5, 0, 0), is weak: its Kane energy 2|p|²/m is 0.02 eV, as a mean over polarisations. No transition at that point up to 3.0 eV higher has a mean Kane energy of 1 eV.", "Some polarisation reaches 1 per μm at 4.33 eV, and at 5.41 eV all of them do, a spread of 1.08 eV. The first polarisation lies at 29° from a and the last at 44° from c, 77° apart. In between, the strongest absorption falls back to 0.01 per μm, at 5.09 eV.", "Up to 11 eV, the mean ε₂, smoothed by 0.1 eV, has peaks of 2.4 at 5.6 eV, 0.85 at 9.8 eV and 0.57 at 10.9 eV.", "The remaining notes are on the crystal's structure and ground state.", "The magnetic order is undecided, since the lowest states are too close to rank with confidence.", "The gap depends on the order: in r²SCAN and on the same k-points, another state, with opposed spins and no net moment, has a gap that is 0.05 eV wider."]}, "run_times": {"this_property": ["HSE06 single point with band energies (12 atoms, 50 k-points, bands at 7 k-points, spin-polarised): 33 s on 16 vCPUs (Intel Xeon).", "r²SCAN single point with independent-particle optics (12 atoms, 224 k-points, 112-point k-mesh for the optics, 80 bands, k·p interpolation between the k-points, spin-polarised): 50 s on 16 vCPUs (Intel Xeon).", "r²SCAN single point with independent-particle optics (12 atoms, 224 k-points, 1 k-point for the optics, 18 empty bands, spin-polarised): 28 s on 16 vCPUs (AMD EPYC).", "Together these used 30 vCPU-minutes."]}}